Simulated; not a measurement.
{"formula": "CoAuS2", "space_group": "R-3m", "property": "spin–orbit splittings at the band edges", "method": {"name": "r²SCAN with spin–orbit coupling", "program": "dft", "known_error": "In our tests on 11 semiconductors with no atom heavier than tellurium, r²SCAN's split-off energies were typically 5% under the measured ones (in Carrier and Wei, arXiv:cond-mat/0403409), while its gaps are usually too narrow, and its spin splittings have had only one test against measurement (Sakano et al., arXiv:1205.3005)."}, "notes": ["The bands, and so the gap, were made self-consistent with spin–orbit coupling, with no atom moved.", "The crystal has an inversion, which with time reversal keeps every level twofold, so no band's spins are split.", "Coordinates of k are in the reciprocal axes of the conventional cell.", "The remaining notes are on the crystal's structure and ground state.", "With spin–orbit coupling a gap in r²SCAN is usually too narrow, so it needn't be nearer the real one than the gap without."], "structure": {"cell": {"a": 3.358, "c": 20.704}, "sites": [["Co", "3a", 0, 0, 0], ["Au", "3b", 0, 0, 0.5], ["S", "6c", 0, 0, 0.3883]], "relaxed_in": "r²SCAN", "starting_structure": "a guess, made by putting other elements into a known structure and scaling its cell"}, "values": {"r²SCAN_gap_without_the_coupling_eV": 0.57, "r²SCAN_gap_with_the_coupling_eV": 0.47, "valence_top_at": "zone-boundary point k = (0, 0, 1.5)", "conduction_bottom_at": "near k = (0, 0.33, 0.85)", "valence_spin_splitting_meV": 0, "valence_spin_splitting_coefficient_α_eV_Å": 0, "conduction_spin_splitting_meV": 0, "conduction_spin_splitting_coefficient_α_eV_Å": 0}, "ground_state": {"method": "r²SCAN", "program": "dft", "energy_above_hull_meV_per_atom": 0, "magnetic_order": "none"}, "notes_on_the_results": {"notes": ["Without the coupling, neither edge is a threefold level that lies clear of the other bands, so no split-off energy is given.", "The remaining notes are on the crystal's structure and ground state.", "The crystal's relaxation began in space group P2_1/m with 8 atoms in the primitive cell, and ended within 0.03 Å of the higher symmetry of space group R-3m.", "At its size, the gap in r²SCAN is typically 20 to 40% too narrow, by our tests, and can be under half the real one."]}, "run_times": {"this_property": ["r²SCAN+SOC single point with band energies (4 atoms, 256 k-points, with a search for the band edges over many further k-points): 10 s on 4 vCPUs (AMD EPYC)."]}}